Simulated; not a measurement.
{"formula": "Sc3Mg4Al", "space_group": "Immm", "property": "surface energy and work function", "of": {"face": "(0 1 1)", "terminations": ["half a plane of Mg, with Sc at 0.63 Å and Mg at 1.25 Å beneath it as cut", "half a plane of Mg, with Mg at 0.60 Å, Sc at 1.24 Å and Al at 1.80 Å beneath it as cut"]}, "method": {"name": "r²SCAN on a slab", "program": "dft", "known_error": "In our r²SCAN tests, work functions were 0.2 eV too low on average and up to 0.7 (37 faces of 16 crystals), and five elements' mean surface energies within 21% of measurement; compounds' are untested."}, "notes": ["The surface stress is rough: in our test on one face of a metal, it went from 0.8 to 1.9 N/m with the mesh and the thickness.", "The cut leaves half of one plane on each side, and a face that ends in a whole plane can have very different values.", "The cut breaks 13.8 Mg–Mg (3.03 to 3.44 Å), 13.8 Sc–Mg (3.07 to 3.13 Å), 5.5 Sc–Al (3.05 Å) and 5.5 Sc–Sc (3.39 Å) bonds per nm², for the two new faces together.", "The slab's two sides differ, so its energy and stress are their means, and any pair of numbers is in the order of the terminations.", "The slab is bare and stoichiometric. A learned potential (PET-OMat) chose its cut and starting positions, from which r²SCAN relaxed it, with its middle held. A reconstruction may have been missed, and no other thickness was tried."], "structure": {"cell": {"a": 3.511, "b": 4.993, "c": 20.055}, "sites": [["Sc", "2a", 0, 0, 0], ["Sc", "4j", 0.5, 0, 0.3854], ["Mg", "4i", 0, 0, 0.2524], ["Mg", "4j", 0.5, 0, 0.1295], ["Al", "2c", 0.5, 0.5, 0]], "relaxed_in": "r²SCAN", "starting_structure": "a calculated one from the Alexandria database", "slab": {"atoms": 48, "thickness_A": 14.5, "surface_cell": {"a": 3.51, "b": 20.67, "gamma": 90.0}}}, "values": {"mean_surface_energy_J_per_m2": 1.12, "work_function_eV": [3.52, 3.58], "mean_tensile_surface_stress_averaged_over_directions_N_per_m": 1.1, "outer_atoms_move_out_from_slab_middle_A": [{"Mg": 0.05}, {"Mg": 0.01}]}, "ground_state": {"method": "r²SCAN", "program": "dft", "energy_above_hull_meV_per_atom": 29, "magnetic_order": "none"}, "notes_on_the_results": {"notes": ["Another cut of this face gives 1.07 J/m², as the mean of its two sides.", "Another cut of this face gives 1.14 J/m²."]}, "run_times": {"this_property": ["The learned potential PET-OMat, first guess at the structure, which DFT may not use (8 atoms): 10 s on 4 vCPUs (AMD EPYC).", "The learned potential PET-OMat, screening and relaxations of candidate slabs, 3 runs (at most 112 atoms): from 32 s (1 face) to 3.6 min (14 faces) on 16 vCPUs, summing to 4.8 min.", "r²SCAN relaxation in a fixed cell, 2 runs (cell with vacuum): 61 s (16 atoms, 88 k-points, 3 steps) and 2.8 min (24 atoms, 44 k-points, 4 steps) on 4 vCPUs.", "r²SCAN relaxation in a fixed cell, 4 runs (cell with vacuum): from 1.8 min (48 atoms, 22 k-points, 5 steps) to 3.5 min (48 atoms, 22 k-points, 4 steps) on 16 vCPUs (Intel Xeon), summing to 11 min.", "r²SCAN single point, 4 runs: from 95 s (8 atoms, 1,344 k-points) to 3.6 min (24 atoms, 96 k-points, cell with vacuum) on 4 vCPUs, summing to 8.7 min.", "r²SCAN single point, 7 runs: from 33 s (8 atoms, 1,360 k-points) to 2.1 min (48 atoms, 48 k-points, cell with vacuum) on 16 vCPUs, summing to 7.7 min.", "Together these used 7.2 vCPU-hours.", "These runs were for 6 cuts of its faces together."]}}